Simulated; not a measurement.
{"formula": "TiNF", "space_group": "Pmmn", "property": "spin–orbit splittings at the band edges", "method": {"name": "r²SCAN with spin–orbit coupling", "program": "dft", "known_error": "In our tests on 11 semiconductors with no atom heavier than tellurium, r²SCAN's split-off energies were typically 5% under the measured ones (in Carrier and Wei, arXiv:cond-mat/0403409), while its gaps are usually too narrow, and its spin splittings have had only one test against measurement (Sakano et al., arXiv:1205.3005)."}, "notes": ["The bands, and so the gap, were made self-consistent with spin–orbit coupling, with no atom moved.", "The crystal has an inversion, which with time reversal keeps every level twofold, so no band's spins are split.", "Coordinates of k are in the reciprocal axes of the conventional cell."], "caution": "The crystal's structure or ground state is in some doubt; see the notes after the results.", "values": {"r²SCAN_gap_without_the_coupling_eV": 0.93, "r²SCAN_gap_with_the_coupling_eV": 0.93, "valence_top_at": "near k = (0, 0, 0.42)", "conduction_bottom_at": "Γ", "valence_spin_splitting_meV": 0, "valence_spin_splitting_coefficient_α_eV_Å": 0, "conduction_spin_splitting_meV": 0, "conduction_spin_splitting_coefficient_α_eV_Å": 0}, "structure": {"origin_choice": 2, "cell": {"a": 3.049, "b": 3.927, "c": 5.692}, "sites": [["Ti", "2a", 0.25, 0.25, 0.1435], ["N", "2b", 0.25, 0.75, 0.082], ["F", "2b", 0.25, 0.75, 0.6233]], "relaxed_in": "r²SCAN+rVV10", "starting_structure": "a calculated one from the Alexandria database"}, "ground_state": {"method": "r²SCAN+rVV10", "program": "dft", "energy_above_hull_meV_per_atom": 60, "magnetic_order": "none"}, "notes_on_the_results": {"notes": ["Without the coupling, neither edge is a threefold level that lies clear of the other bands, so no split-off energy is given.", "The remaining notes are on the crystal's structure and ground state.", "Another structure of this formula, one built by analogy with a form of ZrNF, in space group P4/nmm, lies 22 meV per atom below the crystal.", "At its size, the gap in r²SCAN+rVV10 is typically 20 to 40% too narrow, by our tests, and can be under half the real one."]}, "run_times": {"this_property": ["r²SCAN single point, 2 runs (6 atoms): 5 s (120 k-points) and 8 s (540 k-points) on 4 vCPUs (AMD EPYC).", "r²SCAN single point with band energies, 2 runs (6 atoms, 320 k-points): 8 s (bands at 9 k-points) and 10 s (bands at 294 k-points) on 4 vCPUs (AMD EPYC).", "r²SCAN+SOC single point with band energies (6 atoms, 210 k-points, with a search for the band edges over many further k-points): 6 s on 16 vCPUs (AMD EPYC).", "Together these used 3.7 vCPU-minutes."]}}